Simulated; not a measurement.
{"formula": "Sr2ZnMnO2S2", "space_group": "P3m1", "property": "band gap and magnetic moments under pressure", "method": {"name": "r²SCAN, from cells of slightly less and more volume with the shape and atoms relaxed, at 0 K", "program": "dft", "known_error": "In our tests of r²SCAN on nine mostly stiff crystals without moments, the gap's dE/d ln V was on average 1.0 eV from the measured one and its dE/dP 7 meV per GPa, though a soft crystal's error per GPa can be many times that, and those tests say nothing of a magnet's slopes."}, "notes": ["The remaining notes are on the crystal's structure and ground state.", "r²SCAN can choose the wrong magnetic order, or give one to a crystal that really has none."], "caution": "The crystal's structure or ground state is in some doubt; see the notes after the results.", "values": {"gap_slope_with_pressure_meV_per_GPa": 34.0, "gap_slope_with_log_volume_eV": -2.29, "least_direct_gap_slope_with_log_volume_eV": -2.43, "log_moment_slope_with_log_volume": 0.15, "hydrostatic_bulk_modulus_GPa": 67.3}, "structure": {"cell": {"a": 3.937, "c": 11.608}, "sites": [["Sr", "1a", 0, 0, 0], ["Sr", "1b", "1/3", "2/3", 0.4961], ["Zn", "1c", "2/3", "1/3", 0.2298], ["Mn", "1c", "2/3", "1/3", 0.7303], ["O", "1c", "2/3", "1/3", 0.0679], ["O", "1c", "2/3", "1/3", 0.5646], ["S", "1a", 0, 0, 0.3029], ["S", "1b", "1/3", "2/3", 0.8066]], "relaxed_in": "r²SCAN", "starting_structure": "a calculated one from the Open Quantum Materials Database"}, "ground_state": {"method": "r²SCAN", "program": "dft", "energy_above_hull_meV_per_atom": 23, "band_gap_eV": 2.19, "magnetic_order": "antiferromagnetic"}, "notes_on_the_results": {"notes": ["With 2% less and more volume (steps of 0.02 in ln V), and the shape and atoms relaxed, in the same magnetic order, the pressure changes by +1.40 and −1.29 GPa, which is a bulk modulus of 67.3 GPa. Each 1% of volume changes a by 0.28% and c by 0.44%.", "The r²SCAN gap changes by +46 meV when squeezed and by −46 meV when stretched, so dE/d ln V is −2.29 eV and dE/dP is 34.0 meV per GPa.", "The least direct gap changes by +49 meV when squeezed and by −48 meV when stretched, so its dE/d ln V is −2.43 eV and its dE/dP is 36.1 meV per GPa.", "The integral of the spin density's size, which is 0.60 μB per atom, changes by −0.32% when squeezed and by +0.29% when stretched, so d ln m/d ln V is 0.15.", "The remaining notes are on the crystal's structure and ground state.", "A non-collinear magnetic order, of which none was calculated, is likely to be lower.", "In its magnetic order, a distortion shifts atoms by up to 0.02 Å, which is averaged out in the structure that is given.", "Without a U, the gap in r²SCAN of a compound with moments on an open d shell can be several times too narrow."]}, "run_times": {"this_property": ["r²SCAN relaxation in a fixed cell, 7 runs (32 atoms, 75 k-points, spin-polarised): from 53 s (2 steps) to 1.9 min (5 steps) on 16 vCPUs (AMD EPYC), summing to 9.6 min.", "r²SCAN single point with band energies, 3 runs (32 atoms, 75 k-points, bands at 27 k-points, spin-polarised): 61 to 68 s each on 16 vCPUs (AMD EPYC), summing to 3.2 min.", "Together these used 3.4 vCPU-hours."]}}